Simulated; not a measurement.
{"formula": "NiAuSb4", "space_group": "P2_1/c", "property": "Mössbauer parameters", "of": {"nucleus": "197Au"}, "method": {"name": "r²SCAN", "program": "dft", "known_error": "Those of linear gold(I) were 11 to 38% too small, and those of square-planar gold(III) up to 1.9 mm/s off, most of all where the measured one is near zero."}, "notes": ["Spin–orbit coupling is left out, which can move the gradients at and beside Au and Sb. In our tests it moved some heavy elements' by next to nothing, and Bi's in Bi₂Se₃ by over half.", "The line was fitted to shifts from −1.47 to +2.45 mm/s, so one outside that range may be further off."], "structure": {"cell": {"a": 6.503, "b": 6.48, "c": 6.489, "beta": 90.29}, "sites": [["Ni", "2a", 0, 0, 0], ["Au", "2d", 0.5, 0, 0.5], ["Sb", "4e", 0.1104, 0.1368, 0.6373], ["Sb", "4e", 0.3563, 0.6168, 0.6165]], "relaxed_in": "r²SCAN", "starting_structure": "a calculated one from the Alexandria database"}, "values": {"sites": {"Au": {"isomer_shift_mm_per_s": null, "quadrupole_splitting_mm_per_s": 0.38, "Vzz_1e21_V_per_m2": 3.34, "asymmetry": 0.67, "Vzz_axis": "towards a neighbouring Sb"}}}, "ground_state": {"method": "r²SCAN", "program": "dft", "energy_above_hull_meV_per_atom": 11, "magnetic_order": "none"}, "notes_on_the_results": {"notes": ["The parameters are for atoms at rest. Velocities are for the γ ray of 77.3 keV. The splitting has the sign of eQVzz, for the ground level's tabulated quadrupole moment Q of +547 mb (Stone, IAEA, INDC(NDS)-0833, 2021).", "At Au the isomer shift comes out as +2.84 mm/s.", "At Au, a coarser mesh of k-points changes the quadrupole splitting by 0.03 mm/s.", "By Löwdin's projections in the DFT code, Au's d orbitals hold 9.53 electrons, and dxy + dx²−y² − (dxz + dyz)/2 − dz² is −0.01, with z along the axis of Vzz. These counts move charge from anions to cations, so they compare only between sites with like neighbours, and to about 0.03 electron. A positive imbalance makes Vzz more positive, but uneven p orbitals, which aren't counted, often outweigh it.", "The isomer shift is against a source in Pt, from the density at the nucleus by a straight line that is fitted to the measured shifts of 12 sites. It misses those by nearly a fifth of their range, so the shift isn't given as a value."]}, "run_times": {"this_property": ["r²SCAN single point with electric field gradients (12 atoms, 686 k-points): 31 s on 16 vCPUs (Intel Xeon).", "r²SCAN single point with electric field gradients on a coarser k-mesh as a check (12 atoms, 320 k-points): 1.9 min on 4 vCPUs (Intel Xeon).", "r²SCAN single point (12 atoms, 320 k-points): 25 s on 16 vCPUs (AMD EPYC).", "Together these used 22 vCPU-minutes."]}}